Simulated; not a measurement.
{"material": "amorphous Zr₀.₉Hf₀.₁O₁.₇₁N₀.₁₉ on AlGaAs₂", "family": "amorphous insulators on silicon, germanium and other cubic channels", "design": {"channel": "AlGaAs2", "host": "Zr", "guest": "Hf", "share": 0.1, "nitrogen": 0.1}, "what": "one periodic stack of partly crystallised Zr₀.₉Hf₀.₁O₁.₇₁N₀.₁₉ and AlGaAs₂(001), with two interfaces", "formula": "Al24Ga24Hf4Zr40As40N10O85", "method": "A stack is periodic, with two abrupt interfaces on AlGaAs₂(001), and has no native oxide, interlayer, hydrogen or fixed charge. Both of the channel's faces end in Al and Ga. The insulator has just enough extra anions to take the electrons of the faces' cut bonds. The channel is an unstrained, ordered cell of eight atoms, and not a random alloy. The insulator was melted and quenched between the faces by the learned potential PET-MAD, with every mass set to 25 u, under restraints that keep the channel whole, its back bonds free of anions, the anions apart and the film unpolarised. Then r²SCAN relaxed it for up to about eight steps at one k-point, with the channel's inner planes held, and lined up the two sides by the potentials at their atoms. The insulator's edges are medians over 6 cells of the glass alone, which PET-MAD quenched and r²SCAN relaxed. They are from PBE0 with 1/ε∞ of exact exchange, in one snapshot of PET-MAD's zero-point and 300 K vibrations. The channel's edges are HSE06's at r²SCAN's lattice, with the valence edge raised as spin–orbit coupling raises r²SCAN's. The code is our DFT code, but for the channel's lattice and spin–orbit shift and the glass's ε∞, which are VASP's.", "check_against_measurements": {"summary": "This method failed its check, against internal photoemission from one group on 12 channels and photoemission from seven groups on silicon. Between channels, a change in the insulator's conduction edge over the channel's valence edge was 0.68 eV off (root mean square), where 0.5 was allowed and predicting no change gives 0.70. A change of insulator was 0.69 eV off for electrons, against 0.64, and 0.87 for holes, against 0.92. Without silica, both were about twice as far off as predicting no change. Against internal photoemission, the conduction edges of insulators other than silica lay 0.5 eV too low on silicon, on average, and 0.5 eV too high on germanium. Barriers for holes were 0.7 eV too high on average, and Al₂O₃'s and HfO₂'s on silicon 0.9 to 2.3 eV too high. Nine of the alloy channels weren't compared, SiGe among them. The channel's gap, which the barrier for electrons subtracts, is unchecked, as are the density, the permittivity and the bonds.", "properties": {}}, "caveats": ["The potential feels no long-range field, and it sets where the ions near the interface end up, and so the interface's dipole. Melting eight pairs again in r²SCAN moved their mean barriers by up to 0.7 eV, and the standard errors leave that out.", "A stack has a gap if r²SCAN gives it over 0.3 eV at its one k-point. The others are averaged in, and the mean is unsound if they are the majority.", "By our own rule, a cell is partly crystallised if its cations' strongest Bragg peak is over half a perfect crystal's. Glassy ones have 0.15 to 0.4 of it, and some lie between.", "The hybrid's gaps of these glasses can miss those of real films by about 2 eV either way. Silica's is 9.9 eV against a measured 8.9 (Afanas'ev and Stesmans, 2000)."], "this_stack": {"electron_barrier_ev": 0.157, "hole_barrier_ev": 2.826, "r2scan_gap_at_one_k_point_ev": 1.696}, "mean_of_all_stacks": {"electron_barrier_ev": 0.636, "hole_barrier_ev": 2.348, "percent_with_a_gap": 100.0}, "partly_crystallised": true, "strongest_bragg_peak_of_the_cations": 0.554, "mean_atom_of_the_channel_faces": {"bonds_to_insulator_anions": 2.0, "bonds_to_insulator_cations": 0.0, "bonds_along_the_face": 0.0, "share_with_under_four_bonds": 0.0}, "largest_force_left_ev_angstrom": 0.072, "quench_ps": 13.8, "structure_from_learned_potential": {"lattice_angstrom": [[11.347, 0.0, 0.0], [0.0, 11.347, 0.0], [0.0, 0.0, 31.805]], "sites_fractional": [["Al", 0.9933, 0.0288, 0.4521], ["Ga", 0.2145, 0.2443, 0.4517], ["Al", 0.0017, 0.4931, 0.438], ["Ga", 0.2782, 0.7922, 0.4528], ["Al", 0.4866, 0.9947, 0.4511], ["Ga", 0.8142, 0.2842, 0.4406], ["Al", 0.5005, 0.5008, 0.4453], ["Ga", 0.7185, 0.7129, 0.4419], ["As", 0.1292, 0.3717, 0.3963], ["As", 0.367, 0.1299, 0.4079], ["As", 0.1189, 0.8837, 0.4096], ["As", 0.3713, 0.6326, 0.4046], ["As", 0.634, 0.3711, 0.4047], ["As", 0.8806, 0.1223, 0.3959], ["As", 0.6182, 0.8742, 0.4037], ["As", 0.8708, 0.622, 0.3988], ["Al", 0.003, 0.25, 0.3537], ["Ga", 0.2473, 0.0022, 0.3605], ["Al", 0.0029, 0.7547, 0.3593], ["Ga", 0.2545, 0.5052, 0.3572], ["Al", 0.4991, 0.2477, 0.3603], ["Ga", 0.7449, 0.995, 0.3567], ["Al", 0.4971, 0.7491, 0.3576], ["Ga", 0.7463, 0.496, 0.3557], ["As", 0.1246, 0.125, 0.3122], ["As", 0.3754, 0.375, 0.3122], ["As", 0.1246, 0.625, 0.3122], ["As", 0.3754, 0.875, 0.3122], ["As", 0.6246, 0.125, 0.3122], ["As", 0.8754, 0.375, 0.3122], ["As", 0.6246, 0.625, 0.3122], ["As", 0.8754, 0.875, 0.3122], ["Al", 0.0, 0.0, 0.2676], ["Ga", 0.25, 0.25, 0.2676], ["Al", 0.0, 0.5, 0.2676], ["Ga", 0.25, 0.75, 0.2676], ["Al", 0.5, 0.0, 0.2676], ["Ga", 0.75, 0.25, 0.2676], ["Al", 0.5, 0.5, 0.2676], ["Ga", 0.75, 0.75, 0.2676], ["As", 0.1246, 0.375, 0.223], ["As", 0.3754, 0.125, 0.223], ["As", 0.1246, 0.875, 0.223], ["As", 0.3754, 0.625, 0.223], ["As", 0.6246, 0.375, 0.223], ["As", 0.8754, 0.125, 0.223], ["As", 0.6246, 0.875, 0.223], ["As", 0.8754, 0.625, 0.223], ["Al", 0.0, 0.25, 0.1784], ["Ga", 0.25, 0.0, 0.1784], ["Al", 0.0, 0.75, 0.1784], ["Ga", 0.25, 0.5, 0.1784], ["Al", 0.5, 0.25, 0.1784], ["Ga", 0.75, 0.0, 0.1784], ["Al", 0.5, 0.75, 0.1784], ["Ga", 0.75, 0.5, 0.1784], ["As", 0.1246, 0.125, 0.1338], ["As", 0.3754, 0.375, 0.1338], ["As", 0.1246, 0.625, 0.1338], ["As", 0.3754, 0.875, 0.1338], ["As", 0.6246, 0.125, 0.1338], ["As", 0.8754, 0.375, 0.1338], ["As", 0.6246, 0.625, 0.1338], ["As", 0.8754, 0.875, 0.1338], ["Al", 0.0001, 0.0006, 0.0885], ["Ga", 0.2515, 0.2515, 0.0852], ["Al", 0.0025, 0.5021, 0.0883], ["Ga", 0.2469, 0.7549, 0.088], ["Al", 0.4954, 0.0048, 0.0885], ["Ga", 0.7481, 0.2515, 0.0903], ["Al", 0.4938, 0.5069, 0.0887], ["Ga", 0.7447, 0.7566, 0.0872], ["As", 0.1372, 0.3923, 0.0418], ["As", 0.3785, 0.1225, 0.039], ["As", 0.1228, 0.8812, 0.042], ["As", 0.3809, 0.643, 0.0435], ["As", 0.6199, 0.3768, 0.0471], ["As", 0.8783, 0.1323, 0.0461], ["As", 0.6228, 0.8938, 0.0412], ["As", 0.8777, 0.6353, 0.0444], ["Al", 0.9881, 0.2804, 0.005], ["Ga", 0.2645, 0.9774, 0.9932], ["Al", 0.0191, 0.738, 0.9967], ["Ga", 0.2404, 0.5499, 0.9952], ["Al", 0.5214, 0.2433, 0.9969], ["Ga", 0.7309, 0.0464, 0.9989], ["Al", 0.4764, 0.7952, 0.9965], ["Ga", 0.7665, 0.4879, 0.0079], ["Zr", 0.8594, 0.1208, 0.6011], ["N", 0.4199, 0.5452, 0.6724], ["O", 0.5369, 0.7053, 0.9566], ["O", 0.9029, 0.9598, 0.4909], ["O", 0.5418, 0.086, 0.7278], ["O", 0.8243, 0.3688, 0.8147], ["N", 0.7806, 0.0711, 0.7146], ["O", 0.7343, 0.5672, 0.7843], ["Zr", 0.6275, 0.3437, 0.5731], ["O", 0.2298, 0.5714, 0.8191], ["Zr", 0.1543, 0.6314, 0.7658], ["O", 0.7871, 0.8418, 0.7054], ["O", 0.4947, 0.9667, 0.5708], ["O", 0.7063, 0.4902, 0.9503], ["O", 0.2312, 0.0513, 0.7421], ["Zr", 0.3302, 0.4347, 0.8101], ["O", 0.2275, 0.7518, 0.5122], ["O", 0.2772, 0.4776, 0.746], ["N", 0.5202, 0.7384, 0.5538], ["N", 0.1328, 0.5338, 0.6414], ["O", 0.1143, 0.6345, 0.9801], ["O", 0.5684, 0.8333, 0.652], ["Zr", 0.447, 0.4274, 0.7167], ["Zr", 0.8819, 0.4657, 0.7677], ["O", 0.6845, 0.3103, 0.8808], ["Zr", 0.7603, 0.391, 0.673], ["O", 0.2863, 0.544, 0.5534], ["O", 0.757, 0.7145, 0.5764], ["O", 0.2256, 0.0543, 0.9403], ["O", 0.3359, 0.7246, 0.6247], ["Zr", 0.084, 0.1559, 0.9099], ["O", 0.0769, 0.2887, 0.6742], ["Zr", 0.8767, 0.8346, 0.5349], ["N", 0.363, 0.8663, 0.9624], ["O", 0.314, 0.5577, 0.9415], ["O", 0.8183, 0.5529, 0.7085], ["O", 0.5069, 0.0802, 0.6487], ["O", 0.4118, 0.4124, 0.4762], ["O", 0.4496, 0.3904, 0.8576], ["O", 0.8862, 0.2279, 0.9095], ["Zr", 0.3686, 0.089, 0.6999], ["O", 0.0158, 0.2001, 0.8437], ["O", 0.9943, 0.9667, 0.7194], ["O", 0.7563, 0.7605, 0.8894], ["O", 0.8982, 0.4693, 0.6368], ["O", 0.0555, 0.2008, 0.9665], ["O", 0.2707, 0.1056, 0.6418], ["O", 0.926, 0.3865, 0.4672], ["O", 0.2364, 0.2888, 0.7913], ["O", 0.4374, 0.3268, 0.9624], ["Zr", 0.3768, 0.6996, 0.918], ["Zr", 0.6785, 0.1983, 0.7489], ["O", 0.7311, 0.5473, 0.8629], ["N", 0.1963, 0.317, 0.5064], ["O", 0.7723, 0.7306, 0.4969], ["Zr", 0.3428, 0.9725, 0.902], ["O", 0.2163, 0.2729, 0.8937], ["O", 0.0474, 0.2176, 0.7512], ["Hf", 0.8774, 0.8866, 0.9108], ["O", 0.8121, 0.1151, 0.7905], ["Zr", 0.1264, 0.0227, 0.6085], ["Zr", 0.3821, 0.2938, 0.9064], ["Zr", 0.1713, 0.3342, 0.7278], ["O", 0.585, 0.0815, 0.4801], ["O", 0.2625, 0.8159, 0.8804], ["O", 0.9885, 0.6934, 0.5494], ["Zr", 0.3503, 0.3816, 0.5331], ["Zr", 0.94, 0.1677, 0.7011], ["O", 0.8678, 0.3649, 0.9863], ["O", 0.0216, 0.4571, 0.5587], ["O", 0.0182, 0.9872, 0.8011], ["O", 0.1189, 0.894, 0.6549], ["Zr", 0.7217, 0.6972, 0.7371], ["Zr", 0.8665, 0.9604, 0.7646], ["Zr", 0.3719, 0.8453, 0.5395], ["Zr", 0.6469, 0.9835, 0.6813], ["O", 0.7662, 0.9711, 0.6333], ["O", 0.3489, 0.9112, 0.6941], ["Hf", 0.4061, 0.0993, 0.597], ["O", 0.746, 0.0535, 0.8677], ["O", 0.2673, 0.9905, 0.57], ["Zr", 0.1319, 0.1343, 0.803], ["Zr", 0.6207, 0.8448, 0.5902], ["O", 0.0171, 0.9867, 0.8936], ["Zr", 0.0923, 0.3615, 0.614], ["N", 0.6476, 0.1734, 0.966], ["O", 0.2177, 0.0344, 0.8486], ["O", 0.528, 0.4717, 0.5457], ["O", 0.0929, 0.5766, 0.4696], ["O", 0.6043, 0.6013, 0.4677], ["O", 0.7372, 0.9385, 0.5504], ["Zr", 0.4176, 0.7353, 0.6813], ["Zr", 0.649, 0.6328, 0.9138], ["O", 0.6338, 0.3926, 0.631], ["Zr", 0.1772, 0.879, 0.7202], ["O", 0.4496, 0.1321, 0.8986], ["O", 0.6251, 0.2599, 0.8037], ["O", 0.7871, 0.8015, 0.7884], ["Zr", 0.1335, 0.6029, 0.5263], ["O", 0.8475, 0.1967, 0.4902], ["O", 0.5132, 0.9144, 0.896], ["N", 0.7247, 0.1903, 0.5642], ["O", 0.7551, 0.4843, 0.5576], ["O", 0.964, 0.7842, 0.8591], ["O", 0.9418, 0.8067, 0.9572], ["Zr", 0.9303, 0.883, 0.6604], ["Hf", 0.9987, 0.5919, 0.6777], ["Zr", 0.628, 0.4202, 0.8294], ["O", 0.26, 0.3631, 0.601], ["O", 0.7496, 0.9667, 0.9464], ["O", 0.2695, 0.7164, 0.7231], ["O", 0.5592, 0.711, 0.7259], ["N", 0.3942, 0.8902, 0.4796], ["O", 0.0407, 0.7287, 0.7149], ["Zr", 0.8866, 0.5769, 0.585], ["O", 0.613, 0.3451, 0.7134], ["Zr", 0.828, 0.208, 0.8474], ["O", 0.5027, 0.628, 0.8808], ["Zr", 0.6356, 0.6173, 0.5317], ["O", 0.9819, 0.0692, 0.6501], ["Zr", 0.8328, 0.6782, 0.8343], ["Zr", 0.6188, 0.0471, 0.9087], ["Zr", 0.7289, 0.0831, 0.5117], ["O", 0.9663, 0.9375, 0.5869], ["O", 0.0488, 0.4828, 0.7332], ["O", 0.3397, 0.2791, 0.7068], ["Zr", 0.1138, 0.8764, 0.845], ["Zr", 0.3015, 0.5503, 0.6216], ["O", 0.922, 0.7096, 0.6378], ["O", 0.8353, 0.3131, 0.7278], ["O", 0.4893, 0.4627, 0.781], ["O", 0.0798, 0.144, 0.4724], ["Hf", 0.7542, 0.3081, 0.9393], ["O", 0.154, 0.8043, 0.7865], ["O", 0.9678, 0.5994, 0.799], ["N", 0.0211, 0.1961, 0.5775], ["O", 0.4576, 0.2486, 0.5666], ["Zr", 0.0205, 0.2754, 0.5162], ["O", 0.8315, 0.2392, 0.6496]]}, "structure_after_r2scan": {"lattice_angstrom": [[11.347, 0.0, 0.0], [0.0, 11.347, 0.0], [0.0, 0.0, 31.805]], "sites_fractional": [["Al", 0.9993, 0.0243, 0.4518], ["Ga", 0.2175, 0.2417, 0.4516], ["Al", 0.0046, 0.4907, 0.439], ["Ga", 0.2824, 0.7877, 0.453], ["Al", 0.4919, 0.9909, 0.4511], ["Ga", 0.8185, 0.282, 0.4419], ["Al", 0.5037, 0.4986, 0.4454], ["Ga", 0.7207, 0.7104, 0.4428], ["As", 0.1314, 0.3698, 0.3968], ["As", 0.3697, 0.1284, 0.4086], ["As", 0.1233, 0.88, 0.41], ["As", 0.3728, 0.6309, 0.4051], ["As", 0.6376, 0.3688, 0.4055], ["As", 0.8821, 0.1207, 0.3968], ["As", 0.6221, 0.871, 0.404], ["As", 0.8728, 0.6205, 0.3999], ["Al", 0.0031, 0.2497, 0.354], ["Ga", 0.2488, 0.0022, 0.3604], ["Al", 0.0031, 0.7539, 0.3593], ["Ga", 0.2547, 0.5049, 0.3571], ["Al", 0.5002, 0.2477, 0.3604], ["Ga", 0.7458, 0.9955, 0.3567], ["Al", 0.4978, 0.7486, 0.3576], ["Ga", 0.7474, 0.496, 0.356], ["As", 0.1246, 0.125, 0.3122], ["As", 0.3754, 0.375, 0.3122], ["As", 0.1246, 0.625, 0.3122], ["As", 0.3754, 0.875, 0.3122], ["As", 0.6246, 0.125, 0.3122], ["As", 0.8754, 0.375, 0.3122], ["As", 0.6246, 0.625, 0.3122], ["As", 0.8754, 0.875, 0.3122], ["Al", 0.0, 0.0, 0.2676], ["Ga", 0.25, 0.25, 0.2676], ["Al", 0.0, 0.5, 0.2676], ["Ga", 0.25, 0.75, 0.2676], ["Al", 0.5, 0.0, 0.2676], ["Ga", 0.75, 0.25, 0.2676], ["Al", 0.5, 0.5, 0.2676], ["Ga", 0.75, 0.75, 0.2676], ["As", 0.1246, 0.375, 0.223], ["As", 0.3754, 0.125, 0.223], ["As", 0.1246, 0.875, 0.223], ["As", 0.3754, 0.625, 0.223], ["As", 0.6246, 0.375, 0.223], ["As", 0.8754, 0.125, 0.223], ["As", 0.6246, 0.875, 0.223], ["As", 0.8754, 0.625, 0.223], ["Al", 0.0, 0.25, 0.1784], ["Ga", 0.25, 0.0, 0.1784], ["Al", 0.0, 0.75, 0.1784], ["Ga", 0.25, 0.5, 0.1784], ["Al", 0.5, 0.25, 0.1784], ["Ga", 0.75, 0.0, 0.1784], ["Al", 0.5, 0.75, 0.1784], ["Ga", 0.75, 0.5, 0.1784], ["As", 0.1246, 0.125, 0.1338], ["As", 0.3754, 0.375, 0.1338], ["As", 0.1246, 0.625, 0.1338], ["As", 0.3754, 0.875, 0.1338], ["As", 0.6246, 0.125, 0.1338], ["As", 0.8754, 0.375, 0.1338], ["As", 0.6246, 0.625, 0.1338], ["As", 0.8754, 0.875, 0.1338], ["Al", 0.0001, 0.9987, 0.0883], ["Ga", 0.2534, 0.2484, 0.0859], ["Al", 0.0004, 0.5027, 0.0879], ["Ga", 0.2464, 0.7524, 0.088], ["Al", 0.4971, 0.0005, 0.0887], ["Ga", 0.749, 0.2498, 0.091], ["Al", 0.494, 0.506, 0.0887], ["Ga", 0.7497, 0.7523, 0.0864], ["As", 0.1302, 0.3853, 0.0419], ["As", 0.3749, 0.1143, 0.0401], ["As", 0.1188, 0.8743, 0.0413], ["As", 0.3735, 0.6335, 0.0429], ["As", 0.6197, 0.3732, 0.0483], ["As", 0.8713, 0.1242, 0.0464], ["As", 0.6199, 0.8824, 0.0412], ["As", 0.8824, 0.631, 0.0398], ["Al", 0.9805, 0.2699, 0.006], ["Ga", 0.2611, 0.9684, 0.9937], ["Al", 0.0284, 0.7347, 0.9907], ["Ga", 0.2336, 0.5284, 0.9946], ["Al", 0.5207, 0.2345, 0.0005], ["Ga", 0.7236, 0.035, 0.9992], ["Al", 0.471, 0.7838, 0.9967], ["Ga", 0.7613, 0.4818, 0.0065], ["Zr", 0.8633, 0.1078, 0.6008], ["N", 0.4234, 0.5283, 0.6759], ["O", 0.5166, 0.6807, 0.9589], ["O", 0.9104, 0.9537, 0.4913], ["O", 0.5451, 0.0689, 0.7273], ["O", 0.7918, 0.3319, 0.8118], ["N", 0.7831, 0.0544, 0.7156], ["O", 0.7354, 0.5573, 0.7831], ["Zr", 0.634, 0.334, 0.5733], ["O", 0.223, 0.5543, 0.8214], ["Zr", 0.166, 0.6186, 0.7658], ["O", 0.7922, 0.8262, 0.7049], ["O", 0.502, 0.9591, 0.5713], ["O", 0.6942, 0.4753, 0.9481], ["O", 0.2338, 0.033, 0.7441], ["Zr", 0.3213, 0.417, 0.814], ["O", 0.2365, 0.7426, 0.5129], ["O", 0.2789, 0.463, 0.7486], ["N", 0.5287, 0.7325, 0.5537], ["N", 0.1404, 0.5121, 0.6485], ["O", 0.1486, 0.6549, 0.972], ["O", 0.5718, 0.8216, 0.6522], ["Zr", 0.4492, 0.4084, 0.7201], ["Zr", 0.8728, 0.4463, 0.7717], ["O", 0.6697, 0.2572, 0.8825], ["Zr", 0.7645, 0.3735, 0.6737], ["O", 0.2906, 0.5326, 0.5559], ["O", 0.7632, 0.7058, 0.5779], ["O", 0.2153, 0.0399, 0.9411], ["O", 0.3393, 0.7047, 0.6273], ["Zr", 0.077, 0.1414, 0.9124], ["O", 0.0769, 0.2733, 0.6758], ["Zr", 0.8854, 0.8258, 0.535], ["N", 0.3608, 0.8588, 0.9627], ["O", 0.3023, 0.507, 0.9398], ["O", 0.8221, 0.5338, 0.7093], ["O", 0.5097, 0.0697, 0.649], ["O", 0.4158, 0.4116, 0.4771], ["O", 0.4384, 0.3731, 0.8628], ["O", 0.8845, 0.2212, 0.9105], ["Zr", 0.3732, 0.0744, 0.7006], ["O", 0.0136, 0.1812, 0.8438], ["O", 0.9962, 0.9476, 0.7198], ["O", 0.7389, 0.7341, 0.8909], ["O", 0.9054, 0.4538, 0.6376], ["O", 0.0504, 0.1874, 0.969], ["O", 0.2756, 0.0929, 0.6427], ["O", 0.93, 0.3841, 0.4689], ["O", 0.2293, 0.2741, 0.7932], ["O", 0.4292, 0.3204, 0.9706], ["Zr", 0.338, 0.6776, 0.9251], ["Zr", 0.6815, 0.1834, 0.752], ["O", 0.6896, 0.5219, 0.8605], ["N", 0.2005, 0.3131, 0.5068], ["O", 0.7776, 0.7249, 0.4979], ["Zr", 0.3397, 0.9635, 0.9031], ["O", 0.2006, 0.264, 0.8968], ["O", 0.0494, 0.1977, 0.7516], ["Hf", 0.8576, 0.8756, 0.9086], ["O", 0.8055, 0.0915, 0.7921], ["Zr", 0.1324, 0.0076, 0.6101], ["Zr", 0.3604, 0.3013, 0.9158], ["Zr", 0.1681, 0.3216, 0.7293], ["O", 0.5918, 0.075, 0.4803], ["O", 0.2447, 0.8011, 0.8857], ["O", 0.9947, 0.6822, 0.5506], ["Zr", 0.3565, 0.3748, 0.5336], ["Zr", 0.9421, 0.1507, 0.7019], ["O", 0.8637, 0.3573, 0.9859], ["O", 0.0288, 0.4479, 0.5611], ["O", 0.0164, 0.9708, 0.8014], ["O", 0.1229, 0.8796, 0.6567], ["Zr", 0.725, 0.6815, 0.7357], ["Zr", 0.867, 0.9402, 0.7653], ["Zr", 0.3797, 0.8392, 0.5389], ["Zr", 0.649, 0.971, 0.6822], ["O", 0.7697, 0.9573, 0.6335], ["O", 0.3509, 0.8975, 0.6947], ["Hf", 0.4107, 0.09, 0.5973], ["O", 0.756, 0.0272, 0.8705], ["O", 0.2735, 0.9799, 0.571], ["Zr", 0.1338, 0.115, 0.8038], ["Zr", 0.629, 0.8376, 0.5907], ["O", 0.005, 0.9723, 0.8935], ["Zr", 0.0936, 0.3471, 0.6156], ["N", 0.6449, 0.1679, 0.9684], ["O", 0.2147, 0.0154, 0.8498], ["O", 0.5354, 0.4634, 0.5465], ["O", 0.0962, 0.5735, 0.4707], ["O", 0.6079, 0.598, 0.4684], ["O", 0.7481, 0.9326, 0.5513], ["Zr", 0.4223, 0.7225, 0.6824], ["Zr", 0.617, 0.6155, 0.912], ["O", 0.6387, 0.3797, 0.6317], ["Zr", 0.1802, 0.8657, 0.7219], ["O", 0.4321, 0.1353, 0.9071], ["O", 0.5886, 0.2204, 0.8022], ["O", 0.7858, 0.7832, 0.7875], ["Zr", 0.1408, 0.5946, 0.5272], ["O", 0.8546, 0.1915, 0.491], ["O", 0.5113, 0.9267, 0.893], ["N", 0.7312, 0.1799, 0.5642], ["O", 0.7619, 0.4757, 0.5584], ["O", 0.9435, 0.774, 0.8574], ["O", 0.9358, 0.7975, 0.9539], ["Zr", 0.9325, 0.8698, 0.6604], ["Hf", 0.0007, 0.5734, 0.6811], ["Zr", 0.6058, 0.3745, 0.8326], ["O", 0.2621, 0.3503, 0.6027], ["O", 0.7338, 0.9582, 0.9463], ["O", 0.2794, 0.7055, 0.7263], ["O", 0.5623, 0.6967, 0.7258], ["N", 0.3984, 0.8874, 0.4794], ["O", 0.0498, 0.7068, 0.7184], ["Zr", 0.8925, 0.5664, 0.5865], ["O", 0.6173, 0.3314, 0.7155], ["Zr", 0.8317, 0.1793, 0.8494], ["O", 0.46, 0.6279, 0.884], ["Zr", 0.6425, 0.609, 0.532], ["O", 0.9852, 0.0541, 0.6505], ["Zr", 0.8138, 0.6564, 0.8355], ["Zr", 0.6126, 0.0592, 0.9078], ["Zr", 0.7378, 0.0731, 0.5105], ["O", 0.9742, 0.923, 0.5876], ["O", 0.0462, 0.4685, 0.7389], ["O", 0.3393, 0.2626, 0.7098], ["Zr", 0.1018, 0.8593, 0.8483], ["Zr", 0.3057, 0.5304, 0.6252], ["O", 0.9311, 0.6937, 0.6402], ["O", 0.8383, 0.2939, 0.7284], ["O", 0.4841, 0.4373, 0.7855], ["O", 0.0853, 0.1402, 0.4724], ["Hf", 0.7492, 0.299, 0.9402], ["O", 0.153, 0.7866, 0.7894], ["O", 0.9474, 0.556, 0.8126], ["N", 0.026, 0.1864, 0.5786], ["O", 0.4621, 0.2397, 0.5672], ["Zr", 0.0249, 0.2688, 0.5165], ["O", 0.8339, 0.2224, 0.6501]]}, "definitions": "The barrier for holes is the channel's valence edge less the insulator's, and that for electrons is the insulator's conduction edge less the channel's. By our own rule, the glass's valence edge passes over one filled level for every 20 anions, which in oxides usually puts it 0.2 to 0.7 eV under the highest, and with nitrogen can put it further. Its conduction edge passes over up to as many empty levels that are spread over fewer than ten atoms.", "run_times": ["r²SCAN and HSE06 on the channel's crystal in our DFT code (8 atoms): 41 s on 16 vCPUs (AMD EPYC).", "melt, quench and vibrations of the glass with PET-MAD, 6 runs (99 atoms): 1,771 to 2,598 s each on 4 vCPUs (AMD EPYC).", "r²SCAN relaxation of the glass in our DFT code, 6 runs (99 atoms): 144 to 706 s each on 16 vCPUs (AMD EPYC, Intel Xeon).", "levels of the glass in our DFT code, once with HSE06 and twice with dielectric-dependent PBE0, 6 runs (99 atoms): 232 to 446 s each on 16 vCPUs (AMD EPYC, Intel Xeon).", "melt and quench of the insulator on the channel with PET-MAD, 10 runs (227 atoms): 997 to 1,255 s each on 16 vCPUs (AMD EPYC).", "r²SCAN relaxation of the stack in our DFT code, 10 runs (227 atoms): 171 to 513 s each on 16 vCPUs (AMD EPYC, Intel Xeon)."]}